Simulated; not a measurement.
{"formula": "LiSrH3", "space_group": "Pm-3m", "property": "effective masses", "method": {"name": "r²SCAN without spin–orbit coupling or phonons, as the bare bands' conductivity masses, averaged over each edge's carriers at 300 K", "program": "The DFT code and BoltzTraP2 26.3.1", "known_error": "In our tests against HSE06 with spin–orbit coupling, r²SCAN's mean masses were 8% off for the electrons of 12 semiconductors and 13% off for the holes of nine, which were mostly too light."}, "notes": ["The distance to the next band is the least at one k-point, among the states within 0.1 eV of the edge.", "The remaining notes are on the crystal's structure and ground state.", "The gap in r²SCAN is typically 20 to 30% too narrow, by our tests."], "caution": "The crystal's structure or ground state is in some doubt; see the notes after the results.", "values": {"electron_mass_mₑ": 0.42, "electron_density_of_states_mass_mₑ": 0.87, "effective_density_of_conduction_states_at_300_K_per_cm3": 2e+19, "conduction_bottom_at": "M", "distance_to_the_next_conduction_band_eV": 2.84, "hole_mass_mₑ": 0.38, "hole_density_of_states_mass_mₑ": 0.81, "effective_density_of_valence_states_at_300_K_per_cm3": 1.8e+19, "valence_top_at": "X", "distance_to_the_next_valence_band_eV": "over 3"}, "structure": {"cell": {"a": 3.795}, "sites": [["Li", "1a", 0, 0, 0], ["Sr", "1b", 0.5, 0.5, 0.5], ["H", "3d", 0.5, 0, 0]], "relaxed_in": "r²SCAN", "starting_structure": "a calculated one from the Alexandria database"}, "ground_state": {"method": "r²SCAN", "program": "dft", "energy_above_hull_meV_per_atom": 0, "magnetic_order": "none"}, "notes_on_the_results": {"notes": ["Holes, whose edge lies at X: 0.38 mₑ in all directions. Their density-of-states mass, with all bands and valleys, is 0.81 mₑ. At the edge's own wavevector, the next band lies 3.61 eV lower. Among the states within 0.1 eV of the edge, that vertical distance falls to about 3.04 eV.", "The remaining notes are on the crystal's structure and ground state.", "Learned potentials relaxed some other structures of this formula and put them higher, and DFT didn't calculate them, so one may still be lower."]}, "run_times": {"this_property": ["r²SCAN single point with band energies, 6 runs (5 atoms, 256 k-points): from 4 s (bands at 17 k-points) to 6 s (bands at 320 k-points) on 4 vCPUs, summing to 32 s.", "BoltzTraP2, band interpolation and Boltzmann transport (5 atoms, 2 bands, 260 irreducible k-points): 35 s on 4 vCPUs (AMD EPYC).", "Together these used 4.5 vCPU-minutes."]}}